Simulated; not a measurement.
{"material": "amorphous Si₀.₉Ho₀.₁O₁.₉₅ on GaN", "family": "amorphous insulators on GaN and silicon carbide", "design": {"channel": "GaN", "host": "Si", "guest": "Ho", "share": 0.1, "nitrogen": 0}, "what": "one periodic stack of amorphous Si₀.₉Ho₀.₁O₁.₉₅ and GaN(0001), with two interfaces", "formula": "Ga120Ho4H18N120O87Si36", "method": "Quenched from the melt with the learned potential PET-MAD, and partly relaxed in r²SCAN (our DFT code) with the channel's inner planes held. The barriers use this stack's line-up, HSE06 edges for the channel, and dielectric-dependent PBE0 edges for the vibrating glass. The channel is two mirrored halves, whose backs are capped with hydrogen and face each other across a gap.", "check_against_measurements": {"summary": "Barriers for holes were compared with 18 photoemission values from three groups, mostly of simple oxides on GaN. A change of insulator within one group's values was 0.63 eV off, against 1.03 eV for predicting no change, but among the metal oxides alone it was hardly better than predicting no change. Barriers for electrons failed the same check (1.6 eV off, no better than no change), and oxynitrides, the interface's own dipole and the other properties are unchecked.", "properties": {"barrier for holes": {"bar": "missed, with an error in a change of 0.63 eV, where 0.5 was allowed and predicting no change gives 1.03", "least_change_taken_as_resolved": "0.65 eV"}}, "failed": {"barrier for electrons": "an error in a change of 1.63 eV, against a bar of 0.50 and 1.60 for predicting no change"}}, "known_limit": "Against 12 measured cases on GaN and SiC, ten of this method's conduction edges were within about 0.8 eV, as often high as low. MgO's was about 3 eV too low, and that of an oxide of Al and Ti 1.5 eV too high. So a change in the barrier for electrons between insulators was no better than predicting none. Where our DFT code holds a lanthanide's 4f shell in the core, it uses pslibrary's PAW files with an added f projector. That projector was set by agreement with VASP, so a repeat in VASP isn't wholly independent.", "caveats": ["The learned potential treated Ho as Y. DFT has Ho with its 4f shell in the core, so the edges leave out any 4f levels.", "By our own rule, a cell is partly crystallised if its cations' strongest Bragg peak is over half a perfect crystal's. Glassy ones have 0.15 to 0.4 of it, and some lie between.", "The hybrid's gaps of these glasses can miss those of real films by about 2 eV either way. Silica's is 9.9 eV against a measured 8.9 (Afanas'ev and Stesmans, 2000), and MgO's barriers on GaN are 2.3 eV for holes and 0.1 for electrons, against a measured 1.2 and 2.8 (Supardan and colleagues, 2019)."], "against_photoemission": "This very pair wasn't compared. In the check's SiO₂ on GaN, the barrier for holes is within 0.1 eV of the median of 2 series of measurements (whose values span 1.2 eV). This design may miss by another amount.", "quench_ps": 13.8, "partly_crystallised": false, "strongest_bragg_peak_of_the_cations": 0.3, "barriers_ev": {"electrons": 4.851, "holes": 0.695}, "r2scan_gap_at_one_k_point_ev": 0.42, "largest_force_left_ev_angstrom": 0.062, "structure_from_learned_potential": {"lattice_angstrom": [[9.567, 5.524, 0.0], [-9.567, 5.524, 0.0], [0.0, 0.0, 48.084]], "sites_fractional": [["Ga", 0.9976, 0.5036, 0.5776], ["Ga", 0.1542, 0.8251, 0.5852], ["Ga", 0.9906, 0.0002, 0.5818], ["Ga", 0.1643, 0.3349, 0.5831], ["Ga", 0.3359, 0.663, 0.5873], ["Ga", 0.3157, 0.161, 0.5872], ["Ga", 0.4952, 0.498, 0.5796], ["Ga", 0.659, 0.8327, 0.581], ["Ga", 0.4944, 0.013, 0.5887], ["Ga", 0.6596, 0.3332, 0.5838], ["Ga", 0.8264, 0.6692, 0.5824], ["Ga", 0.8275, 0.1657, 0.5822], ["N", 0.1701, 0.6662, 0.571], ["N", 0.3213, 0.9962, 0.573], ["N", 0.1571, 0.1661, 0.5695], ["N", 0.3302, 0.5011, 0.5689], ["N", 0.4903, 0.8396, 0.5727], ["N", 0.4872, 0.3239, 0.5705], ["N", 0.6588, 0.6662, 0.5678], ["N", 0.8279, 0.0002, 0.568], ["N", 0.661, 0.1685, 0.5708], ["N", 0.8299, 0.5015, 0.5696], ["N", 0.9939, 0.8345, 0.5701], ["N", 0.9963, 0.335, 0.5703], ["Ga", 0.1697, 0.6684, 0.5297], ["Ga", 0.3322, 0.9999, 0.5313], ["Ga", 0.1664, 0.1666, 0.5295], ["Ga", 0.3328, 0.501, 0.5291], ["Ga", 0.4973, 0.8347, 0.531], ["Ga", 0.4973, 0.3307, 0.5298], ["Ga", 0.6658, 0.667, 0.5283], ["Ga", 0.8332, 0.9999, 0.5285], ["Ga", 0.6648, 0.1659, 0.5301], ["Ga", 0.8316, 0.4999, 0.5288], ["Ga", 0.9997, 0.8338, 0.5295], ["Ga", 0.9999, 0.3322, 0.529], ["N", 0.0, 0.5, 0.5162], ["N", 0.1667, 0.8333, 0.5162], ["N", 0.0, 0.0, 0.5162], ["N", 0.1667, 0.3333, 0.5162], ["N", 0.3333, 0.6667, 0.5162], ["N", 0.3333, 0.1667, 0.5162], ["N", 0.5, 0.5, 0.5162], ["N", 0.6667, 0.8333, 0.5162], ["N", 0.5, 0.0, 0.5162], ["N", 0.6667, 0.3333, 0.5162], ["N", 0.8333, 0.6667, 0.5162], ["N", 0.8333, 0.1667, 0.5162], ["Ga", 0.0, 0.5, 0.4755], ["Ga", 0.1667, 0.8333, 0.4755], ["Ga", 0.0, 0.0, 0.4755], ["Ga", 0.1667, 0.3333, 0.4755], ["Ga", 0.3333, 0.6667, 0.4755], ["Ga", 0.3333, 0.1667, 0.4755], ["Ga", 0.5, 0.5, 0.4755], ["Ga", 0.6667, 0.8333, 0.4755], ["Ga", 0.5, 0.0, 0.4755], ["Ga", 0.6667, 0.3333, 0.4755], ["Ga", 0.8333, 0.6667, 0.4755], ["Ga", 0.8333, 0.1667, 0.4755], ["N", 0.1667, 0.6667, 0.4622], ["N", 0.3333, 1.0, 0.4622], ["N", 0.1667, 0.1667, 0.4622], ["N", 0.3333, 0.5, 0.4622], ["N", 0.5, 0.8333, 0.4622], ["N", 0.5, 0.3333, 0.4622], ["N", 0.6667, 0.6667, 0.4622], ["N", 0.8333, 1.0, 0.4622], ["N", 0.6667, 0.1667, 0.4622], ["N", 0.8333, 0.5, 0.4622], ["N", 0.0, 0.8333, 0.4622], ["N", 1.0, 0.3333, 0.4622], ["Ga", 0.1667, 0.6667, 0.4215], ["Ga", 0.3333, 1.0, 0.4215], ["Ga", 0.1667, 0.1667, 0.4215], ["Ga", 0.3333, 0.5, 0.4215], ["Ga", 0.5, 0.8333, 0.4215], ["Ga", 0.5, 0.3333, 0.4215], ["Ga", 0.6667, 0.6667, 0.4215], ["Ga", 0.8333, 1.0, 0.4215], ["Ga", 0.6667, 0.1667, 0.4215], ["Ga", 0.8333, 0.5, 0.4215], ["Ga", 0.0, 0.8333, 0.4215], ["Ga", 1.0, 0.3333, 0.4215], ["N", 0.0, 0.5, 0.4082], ["N", 0.1667, 0.8333, 0.4082], ["N", 0.0, 0.0, 0.4082], ["N", 0.1667, 0.3333, 0.4082], ["N", 0.3333, 0.6667, 0.4082], ["N", 0.3333, 0.1667, 0.4082], ["N", 0.5, 0.5, 0.4082], ["N", 0.6667, 0.8333, 0.4082], ["N", 0.5, 0.0, 0.4082], ["N", 0.6667, 0.3333, 0.4082], ["N", 0.8333, 0.6667, 0.4082], ["N", 0.8333, 0.1667, 0.4082], ["Ga", 0.0, 0.5, 0.3675], ["Ga", 0.1667, 0.8333, 0.3675], ["Ga", 0.0, 0.0, 0.3675], ["Ga", 0.1667, 0.3333, 0.3675], ["Ga", 0.3333, 0.6667, 0.3675], ["Ga", 0.3333, 0.1667, 0.3675], ["Ga", 0.5, 0.5, 0.3675], ["Ga", 0.6667, 0.8333, 0.3675], ["Ga", 0.5, 0.0, 0.3675], ["Ga", 0.6667, 0.3333, 0.3675], ["Ga", 0.8333, 0.6667, 0.3675], ["Ga", 0.8333, 0.1667, 0.3675], ["N", 0.1667, 0.6667, 0.3541], ["N", 0.3333, 1.0, 0.3541], ["N", 0.1667, 0.1667, 0.3541], ["N", 0.3333, 0.5, 0.3541], ["N", 0.5, 0.8333, 0.3541], ["N", 0.5, 0.3333, 0.3541], ["N", 0.6667, 0.6667, 0.3541], ["N", 0.8333, 1.0, 0.3541], ["N", 0.6667, 0.1667, 0.3541], ["N", 0.8333, 0.5, 0.3541], ["N", 0.0, 0.8333, 0.3541], ["N", 1.0, 0.3333, 0.3541], ["H", 0.3333, 1.0, 0.3329], ["H", 0.1667, 0.1667, 0.3329], ["H", 0.3333, 0.5, 0.3329], ["H", 0.5, 0.8333, 0.3329], ["H", 0.6667, 0.6667, 0.3329], ["H", 0.6667, 0.1667, 0.3329], ["H", 0.8333, 0.5, 0.3329], ["H", 0.0, 0.8333, 0.3329], ["H", 1.0, 0.3333, 0.3329], ["Ga", 0.0114, 0.5006, 0.0014], ["Ga", 0.1694, 0.8328, 0.0008], ["Ga", 0.0057, 0.0018, 0.9997], ["Ga", 0.1779, 0.3284, 0.9995], ["Ga", 0.3455, 0.6756, 0.001], ["Ga", 0.3337, 0.1641, 0.9959], ["Ga", 0.5024, 0.4989, 0.9996], ["Ga", 0.6706, 0.8362, 0.0065], ["Ga", 0.5052, 0.0028, 0.0032], ["Ga", 0.6836, 0.3318, 0.0015], ["Ga", 0.8354, 0.6608, 0.9994], ["Ga", 0.8306, 0.1745, 0.0018], ["N", 0.1745, 0.6682, 0.0135], ["N", 0.3356, 0.9985, 0.014], ["N", 0.1718, 0.1617, 0.0142], ["N", 0.3391, 0.5046, 0.0128], ["N", 0.506, 0.8353, 0.0162], ["N", 0.509, 0.3323, 0.01], ["N", 0.6701, 0.6671, 0.0131], ["N", 0.8374, 0.0063, 0.0118], ["N", 0.6657, 0.1658, 0.0172], ["N", 0.8439, 0.5007, 0.0139], ["N", 0.9982, 0.8301, 0.0124], ["N", 0.0107, 0.332, 0.0134], ["Ga", 0.1677, 0.6673, 0.0542], ["Ga", 0.3332, 0.0004, 0.054], ["Ga", 0.1682, 0.1663, 0.054], ["Ga", 0.3336, 0.5005, 0.0538], ["Ga", 0.4993, 0.8334, 0.056], ["Ga", 0.5, 0.3314, 0.0528], ["Ga", 0.6668, 0.6651, 0.0546], ["Ga", 0.8357, 0.0026, 0.0544], ["Ga", 0.6663, 0.1666, 0.0562], ["Ga", 0.8346, 0.5, 0.0545], ["Ga", 0.9999, 0.8329, 0.0536], ["Ga", 0.0025, 0.3336, 0.0541], ["N", 0.0, 0.5, 0.0673], ["N", 0.1667, 0.8333, 0.0673], ["N", 0.0, 0.0, 0.0673], ["N", 0.1667, 0.3333, 0.0673], ["N", 0.3333, 0.6667, 0.0673], ["N", 0.3333, 0.1667, 0.0673], ["N", 0.5, 0.5, 0.0673], ["N", 0.6667, 0.8333, 0.0673], ["N", 0.5, 0.0, 0.0673], ["N", 0.6667, 0.3333, 0.0673], ["N", 0.8333, 0.6667, 0.0673], ["N", 0.8333, 0.1667, 0.0673], ["Ga", 0.0, 0.5, 0.108], ["Ga", 0.1667, 0.8333, 0.108], ["Ga", 0.0, 0.0, 0.108], ["Ga", 0.1667, 0.3333, 0.108], ["Ga", 0.3333, 0.6667, 0.108], ["Ga", 0.3333, 0.1667, 0.108], ["Ga", 0.5, 0.5, 0.108], ["Ga", 0.6667, 0.8333, 0.108], ["Ga", 0.5, 0.0, 0.108], ["Ga", 0.6667, 0.3333, 0.108], ["Ga", 0.8333, 0.6667, 0.108], ["Ga", 0.8333, 0.1667, 0.108], ["N", 0.1667, 0.6667, 0.1213], ["N", 0.3333, 1.0, 0.1213], ["N", 0.1667, 0.1667, 0.1213], ["N", 0.3333, 0.5, 0.1213], ["N", 0.5, 0.8333, 0.1213], ["N", 0.5, 0.3333, 0.1213], ["N", 0.6667, 0.6667, 0.1213], ["N", 0.8333, 1.0, 0.1213], ["N", 0.6667, 0.1667, 0.1213], ["N", 0.8333, 0.5, 0.1213], ["N", 0.0, 0.8333, 0.1213], ["N", 1.0, 0.3333, 0.1213], ["Ga", 0.1667, 0.6667, 0.162], ["Ga", 0.3333, 1.0, 0.162], ["Ga", 0.1667, 0.1667, 0.162], ["Ga", 0.3333, 0.5, 0.162], ["Ga", 0.5, 0.8333, 0.162], ["Ga", 0.5, 0.3333, 0.162], ["Ga", 0.6667, 0.6667, 0.162], ["Ga", 0.8333, 1.0, 0.162], ["Ga", 0.6667, 0.1667, 0.162], ["Ga", 0.8333, 0.5, 0.162], ["Ga", 0.0, 0.8333, 0.162], ["Ga", 1.0, 0.3333, 0.162], ["N", 0.0, 0.5, 0.1754], ["N", 0.1667, 0.8333, 0.1754], ["N", 0.0, 0.0, 0.1754], ["N", 0.1667, 0.3333, 0.1754], ["N", 0.3333, 0.6667, 0.1754], ["N", 0.3333, 0.1667, 0.1754], ["N", 0.5, 0.5, 0.1754], ["N", 0.6667, 0.8333, 0.1754], ["N", 0.5, 0.0, 0.1754], ["N", 0.6667, 0.3333, 0.1754], ["N", 0.8333, 0.6667, 0.1754], ["N", 0.8333, 0.1667, 0.1754], ["Ga", 0.0, 0.5, 0.2161], ["Ga", 0.1667, 0.8333, 0.2161], ["Ga", 0.0, 0.0, 0.2161], ["Ga", 0.1667, 0.3333, 0.2161], ["Ga", 0.3333, 0.6667, 0.2161], ["Ga", 0.3333, 0.1667, 0.2161], ["Ga", 0.5, 0.5, 0.2161], ["Ga", 0.6667, 0.8333, 0.2161], ["Ga", 0.5, 0.0, 0.2161], ["Ga", 0.6667, 0.3333, 0.2161], ["Ga", 0.8333, 0.6667, 0.2161], ["Ga", 0.8333, 0.1667, 0.2161], ["N", 0.1667, 0.6667, 0.2294], ["N", 0.3333, 1.0, 0.2294], ["N", 0.1667, 0.1667, 0.2294], ["N", 0.3333, 0.5, 0.2294], ["N", 0.5, 0.8333, 0.2294], ["N", 0.5, 0.3333, 0.2294], ["N", 0.6667, 0.6667, 0.2294], ["N", 0.8333, 1.0, 0.2294], ["N", 0.6667, 0.1667, 0.2294], ["N", 0.8333, 0.5, 0.2294], ["N", 0.0, 0.8333, 0.2294], ["N", 1.0, 0.3333, 0.2294], ["H", 0.3333, 1.0, 0.2506], ["H", 0.1667, 0.1667, 0.2506], ["H", 0.3333, 0.5, 0.2506], ["H", 0.5, 0.8333, 0.2506], ["H", 0.6667, 0.6667, 0.2506], ["H", 0.6667, 0.1667, 0.2506], ["H", 0.8333, 0.5, 0.2506], ["H", 0.0, 0.8333, 0.2506], ["H", 1.0, 0.3333, 0.2506], ["O", 0.3495, 0.4234, 0.6647], ["O", 0.3175, 0.2336, 0.7073], ["O", 0.938, 0.2826, 0.7763], ["O", 0.7051, 0.383, 0.7819], ["O", 0.415, 0.3334, 0.9215], ["Si", 0.6519, 0.5085, 0.6308], ["O", 0.0892, 0.2187, 0.7207], ["O", 0.923, 0.2572, 0.687], ["O", 0.6139, 0.9673, 0.7081], ["O", 0.1021, 0.6353, 0.8988], ["O", 0.7378, 0.1848, 0.8768], ["Ho", 0.2075, 0.6359, 0.933], ["O", 0.8333, 0.1442, 0.6192], ["O", 0.8879, 0.3365, 0.9187], ["Si", 0.9848, 0.6334, 0.8792], ["O", 0.8506, 0.0394, 0.8047], ["Si", 0.8038, 0.9959, 0.6307], ["Si", 0.1878, 0.7304, 0.6995], ["Si", 0.7813, 0.326, 0.8938], ["O", 0.2882, 0.4928, 0.9304], ["Si", 0.5238, 0.1528, 0.6548], ["O", 0.1477, 0.7024, 0.6672], ["O", 0.3096, 0.1297, 0.8769], ["O", 0.58, 0.0036, 0.9688], ["O", 0.6467, 0.5509, 0.9131], ["O", 0.593, 0.6855, 0.7437], ["O", 0.4667, 0.26, 0.6653], ["O", 0.7728, 0.6507, 0.6181], ["Si", 0.4292, 0.2191, 0.8521], ["Si", 0.7158, 0.9203, 0.6934], ["O", 0.5807, 0.8719, 0.922], ["O", 0.1289, 0.9379, 0.6545], ["Si", 0.7981, 0.5482, 0.7823], ["Si", 0.9728, 0.7571, 0.8265], ["O", 0.0723, 0.9009, 0.8113], ["O", 0.0257, 0.0204, 0.9624], ["Si", 0.8868, 0.8262, 0.8756], ["O", 0.4231, 0.547, 0.7862], ["O", 0.4934, 0.4869, 0.6201], ["Ho", 0.7283, 0.2298, 0.7608], ["O", 0.7764, 0.5859, 0.9643], ["O", 0.5448, 0.1704, 0.8455], ["O", 0.6308, 0.9851, 0.8349], ["Si", 0.0111, 0.1159, 0.939], ["Si", 0.7307, 0.8814, 0.9191], ["O", 0.7266, 0.7775, 0.9444], ["O", 0.0353, 0.4944, 0.9623], ["O", 0.853, 0.7757, 0.8441], ["O", 0.5165, 0.5279, 0.9597], ["O", 0.4461, 0.0184, 0.6757], ["Si", 0.2406, 0.9409, 0.7363], ["Si", 0.8052, 0.5754, 0.683], ["Si", 0.5536, 0.3895, 0.9017], ["Si", 0.6242, 0.6332, 0.7148], ["O", 0.0868, 0.2632, 0.8149], ["Si", 0.7956, 0.2945, 0.6884], ["O", 0.6289, 0.0332, 0.7814], ["O", 0.0532, 0.7176, 0.8509], ["O", 0.662, 0.5188, 0.6642], ["Ho", 0.1662, 0.1152, 0.8001], ["O", 0.4105, 0.012, 0.7309], ["O", 0.6435, 0.3141, 0.9093], ["Ho", 0.2035, 0.437, 0.7821], ["O", 0.8674, 0.0052, 0.7083], ["O", 0.5169, 0.3706, 0.8692], ["O", 0.008, 0.248, 0.9553], ["Si", 0.1104, 0.0638, 0.6428], ["O", 0.7188, 0.2508, 0.7175], ["O", 0.243, 0.2768, 0.7634], ["O", 0.3459, 0.0938, 0.9618], ["O", 0.6227, 0.7965, 0.7962], ["Si", 0.0823, 0.6505, 0.7553], ["Si", 0.6791, 0.1441, 0.8445], ["Si", 0.6767, 0.6125, 0.944], ["O", 0.1649, 0.8146, 0.9626], ["O", 0.8599, 0.4688, 0.8762], ["Si", 0.3412, 0.4762, 0.6336], ["O", 0.4872, 0.09, 0.6231], ["Si", 0.3596, 0.4107, 0.9422], ["O", 0.1838, 0.8209, 0.7598], ["O", 0.1356, 0.5796, 0.7767], ["O", 0.0288, 0.9791, 0.8769], ["Si", 0.1689, 0.0647, 0.8951], ["O", 0.3589, 0.6259, 0.6243], ["O", 0.9133, 0.7176, 0.8941], ["O", 0.2814, 0.3141, 0.9693], ["O", 0.1778, 0.9604, 0.9177], ["O", 0.8541, 0.036, 0.9264], ["O", 0.0706, 0.1361, 0.6681], ["O", 0.1307, 0.1657, 0.9152], ["O", 0.2413, 0.1448, 0.6224], ["Si", 0.5789, 0.6566, 0.7777], ["O", 0.8209, 0.2432, 0.8262], ["Si", 0.4901, 0.8848, 0.9467], ["O", 0.6883, 0.2214, 0.6625], ["Si", 0.2632, 0.954, 0.9437], ["O", 0.6436, 0.7534, 0.6926], ["O", 0.7568, 0.8349, 0.8895], ["Si", 0.4184, 0.3515, 0.6846], ["O", 0.3528, 0.7837, 0.7035], ["O", 0.6999, 0.6177, 0.7824], ["O", 0.857, 0.4632, 0.685], ["O", 0.6807, 0.856, 0.6178], ["O", 0.346, 0.2149, 0.8252], ["Si", 0.9264, 0.3368, 0.9502], ["Si", 0.0683, 0.7719, 0.6507], ["O", 0.3699, 0.9022, 0.9306], ["Si", 0.2157, 0.2024, 0.7336], ["O", 0.0744, 0.7382, 0.6183], ["Si", 0.9244, 0.2107, 0.8061], ["O", 0.7976, 0.2767, 0.9725], ["O", 0.1907, 0.0505, 0.7461], ["O", 0.7638, 0.986, 0.6627], ["O", 0.918, 0.6033, 0.7578], ["O", 0.502, 0.477, 0.7072], ["O", 0.9607, 0.9982, 0.623], ["O", 0.1029, 0.612, 0.7228], ["O", 0.8923, 0.6117, 0.8102], ["O", 0.395, 0.735, 0.9636], ["Si", 0.9847, 0.1549, 0.6944], ["O", 0.6616, 0.3764, 0.6202], ["Si", 0.6761, 0.9565, 0.8031], ["Si", 0.4614, 0.9516, 0.7042], ["O", 0.1965, 0.359, 0.6201], ["O", 0.1654, 0.8629, 0.7077], ["O", 0.7664, 0.6218, 0.7122], ["O", 0.9198, 0.7088, 0.6663]]}, "structure_after_r2scan": {"lattice_angstrom": [[9.567, 5.524, 0.0], [-9.567, 5.524, 0.0], [0.0, 0.0, 48.084]], "sites_fractional": [["Ga", 0.9989, 0.5045, 0.5785], ["Ga", 0.1557, 0.8257, 0.585], ["Ga", 0.9922, 0.0012, 0.5822], ["Ga", 0.1662, 0.3357, 0.5833], ["Ga", 0.3378, 0.6637, 0.5873], ["Ga", 0.3174, 0.1617, 0.5869], ["Ga", 0.4966, 0.4984, 0.58], ["Ga", 0.6609, 0.8332, 0.5812], ["Ga", 0.4956, 0.0139, 0.5892], ["Ga", 0.6605, 0.3337, 0.5838], ["Ga", 0.8279, 0.6696, 0.5825], ["Ga", 0.8284, 0.1658, 0.5824], ["N", 0.1714, 0.6666, 0.5711], ["N", 0.3231, 0.997, 0.5729], ["N", 0.1581, 0.1668, 0.5696], ["N", 0.332, 0.5017, 0.5689], ["N", 0.4923, 0.8404, 0.5728], ["N", 0.4883, 0.3249, 0.5704], ["N", 0.6598, 0.6664, 0.5679], ["N", 0.8295, 0.0008, 0.568], ["N", 0.662, 0.1689, 0.5709], ["N", 0.8314, 0.5021, 0.5696], ["N", 0.9952, 0.8354, 0.5701], ["N", 0.9975, 0.3356, 0.5706], ["Ga", 0.1697, 0.6682, 0.5299], ["Ga", 0.3325, 0.0001, 0.5314], ["Ga", 0.1663, 0.1667, 0.5297], ["Ga", 0.3331, 0.501, 0.5292], ["Ga", 0.4976, 0.8349, 0.5313], ["Ga", 0.4974, 0.3309, 0.5299], ["Ga", 0.6658, 0.6671, 0.5285], ["Ga", 0.8334, 0.9999, 0.5287], ["Ga", 0.6649, 0.1659, 0.5303], ["Ga", 0.832, 0.5, 0.529], ["Ga", 0.9998, 0.8341, 0.5297], ["Ga", 0.0, 0.3325, 0.5294], ["N", 0.0, 0.5, 0.5162], ["N", 0.1667, 0.8333, 0.5162], ["N", 0.0, 0.0, 0.5162], ["N", 0.1667, 0.3333, 0.5162], ["N", 0.3333, 0.6667, 0.5162], ["N", 0.3333, 0.1667, 0.5162], ["N", 0.5, 0.5, 0.5162], ["N", 0.6667, 0.8333, 0.5162], ["N", 0.5, 0.0, 0.5162], ["N", 0.6667, 0.3333, 0.5162], ["N", 0.8333, 0.6667, 0.5162], ["N", 0.8333, 0.1667, 0.5162], ["Ga", 0.0, 0.5, 0.4755], ["Ga", 0.1667, 0.8333, 0.4755], ["Ga", 0.0, 0.0, 0.4755], ["Ga", 0.1667, 0.3333, 0.4755], ["Ga", 0.3333, 0.6667, 0.4755], ["Ga", 0.3333, 0.1667, 0.4755], ["Ga", 0.5, 0.5, 0.4755], ["Ga", 0.6667, 0.8333, 0.4755], ["Ga", 0.5, 0.0, 0.4755], ["Ga", 0.6667, 0.3333, 0.4755], ["Ga", 0.8333, 0.6667, 0.4755], ["Ga", 0.8333, 0.1667, 0.4755], ["N", 0.1667, 0.6667, 0.4622], ["N", 0.3333, 1.0, 0.4622], ["N", 0.1667, 0.1667, 0.4622], ["N", 0.3333, 0.5, 0.4622], ["N", 0.5, 0.8333, 0.4622], ["N", 0.5, 0.3333, 0.4622], ["N", 0.6667, 0.6667, 0.4622], ["N", 0.8333, 1.0, 0.4622], ["N", 0.6667, 0.1667, 0.4622], ["N", 0.8333, 0.5, 0.4622], ["N", 0.0, 0.8333, 0.4622], ["N", 1.0, 0.3333, 0.4622], ["Ga", 0.1667, 0.6667, 0.4215], ["Ga", 0.3333, 1.0, 0.4215], ["Ga", 0.1667, 0.1667, 0.4215], ["Ga", 0.3333, 0.5, 0.4215], ["Ga", 0.5, 0.8333, 0.4215], ["Ga", 0.5, 0.3333, 0.4215], ["Ga", 0.6667, 0.6667, 0.4215], ["Ga", 0.8333, 1.0, 0.4215], ["Ga", 0.6667, 0.1667, 0.4215], ["Ga", 0.8333, 0.5, 0.4215], ["Ga", 0.0, 0.8333, 0.4215], ["Ga", 1.0, 0.3333, 0.4215], ["N", 0.0, 0.5, 0.4082], ["N", 0.1667, 0.8333, 0.4082], ["N", 0.0, 0.0, 0.4082], ["N", 0.1667, 0.3333, 0.4082], ["N", 0.3333, 0.6667, 0.4082], ["N", 0.3333, 0.1667, 0.4082], ["N", 0.5, 0.5, 0.4082], ["N", 0.6667, 0.8333, 0.4082], ["N", 0.5, 0.0, 0.4082], ["N", 0.6667, 0.3333, 0.4082], ["N", 0.8333, 0.6667, 0.4082], ["N", 0.8333, 0.1667, 0.4082], ["Ga", 0.0, 0.5, 0.3675], ["Ga", 0.1667, 0.8333, 0.3675], ["Ga", 0.0, 0.0, 0.3675], ["Ga", 0.1667, 0.3333, 0.3675], ["Ga", 0.3333, 0.6667, 0.3675], ["Ga", 0.3333, 0.1667, 0.3675], ["Ga", 0.5, 0.5, 0.3675], ["Ga", 0.6667, 0.8333, 0.3675], ["Ga", 0.5, 0.0, 0.3675], ["Ga", 0.6667, 0.3333, 0.3675], ["Ga", 0.8333, 0.6667, 0.3675], ["Ga", 0.8333, 0.1667, 0.3675], ["N", 0.1667, 0.6667, 0.3541], ["N", 0.3333, 1.0, 0.3541], ["N", 0.1667, 0.1667, 0.3541], ["N", 0.3333, 0.5, 0.3541], ["N", 0.5, 0.8333, 0.3541], ["N", 0.5, 0.3333, 0.3541], ["N", 0.6667, 0.6667, 0.3541], ["N", 0.8333, 1.0, 0.3541], ["N", 0.6667, 0.1667, 0.3541], ["N", 0.8333, 0.5, 0.3541], ["N", 0.0, 0.8333, 0.3541], ["N", 1.0, 0.3333, 0.3541], ["H", 0.3333, 1.0, 0.3329], ["H", 0.1667, 0.1667, 0.3329], ["H", 0.3333, 0.5, 0.3329], ["H", 0.5, 0.8333, 0.3329], ["H", 0.6667, 0.6667, 0.3329], ["H", 0.6667, 0.1667, 0.3329], ["H", 0.8333, 0.5, 0.3329], ["H", 0.0, 0.8333, 0.3329], ["H", 1.0, 0.3333, 0.3329], ["Ga", 0.0119, 0.5008, 0.0008], ["Ga", 0.1696, 0.8326, 0.0001], ["Ga", 0.0052, 0.001, 0.9992], ["Ga", 0.1774, 0.3274, 0.999], ["Ga", 0.3459, 0.6759, 0.0006], ["Ga", 0.3336, 0.1636, 0.9952], ["Ga", 0.5011, 0.4977, 0.999], ["Ga", 0.67, 0.8358, 0.0052], ["Ga", 0.5063, 0.0029, 0.0025], ["Ga", 0.6842, 0.3319, 0.0003], ["Ga", 0.8344, 0.6598, 0.999], ["Ga", 0.8311, 0.1747, 0.0012], ["N", 0.1748, 0.6682, 0.0133], ["N", 0.3361, 0.9981, 0.0136], ["N", 0.1716, 0.1611, 0.0139], ["N", 0.3388, 0.5043, 0.0126], ["N", 0.5063, 0.8356, 0.016], ["N", 0.509, 0.3319, 0.0097], ["N", 0.6692, 0.6666, 0.0128], ["N", 0.837, 0.0058, 0.0117], ["N", 0.6665, 0.1662, 0.0168], ["N", 0.844, 0.5004, 0.0136], ["N", 0.9981, 0.8296, 0.0121], ["N", 0.0107, 0.3321, 0.0132], ["Ga", 0.1678, 0.6673, 0.054], ["Ga", 0.3333, 0.0004, 0.0536], ["Ga", 0.1682, 0.1662, 0.0537], ["Ga", 0.3335, 0.5005, 0.0535], ["Ga", 0.4995, 0.8335, 0.0557], ["Ga", 0.5003, 0.3313, 0.0525], ["Ga", 0.6668, 0.6653, 0.0542], ["Ga", 0.8354, 0.0024, 0.0541], ["Ga", 0.6661, 0.1666, 0.0558], ["Ga", 0.8347, 0.4999, 0.0541], ["Ga", 0.9998, 0.8328, 0.0533], ["Ga", 0.0025, 0.3337, 0.0538], ["N", 0.0, 0.5, 0.0673], ["N", 0.1667, 0.8333, 0.0673], ["N", 0.0, 0.0, 0.0673], ["N", 0.1667, 0.3333, 0.0673], ["N", 0.3333, 0.6667, 0.0673], ["N", 0.3333, 0.1667, 0.0673], ["N", 0.5, 0.5, 0.0673], ["N", 0.6667, 0.8333, 0.0673], ["N", 0.5, 0.0, 0.0673], ["N", 0.6667, 0.3333, 0.0673], ["N", 0.8333, 0.6667, 0.0673], ["N", 0.8333, 0.1667, 0.0673], ["Ga", 0.0, 0.5, 0.108], ["Ga", 0.1667, 0.8333, 0.108], ["Ga", 0.0, 0.0, 0.108], ["Ga", 0.1667, 0.3333, 0.108], ["Ga", 0.3333, 0.6667, 0.108], ["Ga", 0.3333, 0.1667, 0.108], ["Ga", 0.5, 0.5, 0.108], ["Ga", 0.6667, 0.8333, 0.108], ["Ga", 0.5, 0.0, 0.108], ["Ga", 0.6667, 0.3333, 0.108], ["Ga", 0.8333, 0.6667, 0.108], ["Ga", 0.8333, 0.1667, 0.108], ["N", 0.1667, 0.6667, 0.1213], ["N", 0.3333, 1.0, 0.1213], ["N", 0.1667, 0.1667, 0.1213], ["N", 0.3333, 0.5, 0.1213], ["N", 0.5, 0.8333, 0.1213], ["N", 0.5, 0.3333, 0.1213], ["N", 0.6667, 0.6667, 0.1213], ["N", 0.8333, 1.0, 0.1213], ["N", 0.6667, 0.1667, 0.1213], ["N", 0.8333, 0.5, 0.1213], ["N", 0.0, 0.8333, 0.1213], ["N", 1.0, 0.3333, 0.1213], ["Ga", 0.1667, 0.6667, 0.162], ["Ga", 0.3333, 1.0, 0.162], ["Ga", 0.1667, 0.1667, 0.162], ["Ga", 0.3333, 0.5, 0.162], ["Ga", 0.5, 0.8333, 0.162], ["Ga", 0.5, 0.3333, 0.162], ["Ga", 0.6667, 0.6667, 0.162], ["Ga", 0.8333, 1.0, 0.162], ["Ga", 0.6667, 0.1667, 0.162], ["Ga", 0.8333, 0.5, 0.162], ["Ga", 0.0, 0.8333, 0.162], ["Ga", 1.0, 0.3333, 0.162], ["N", 0.0, 0.5, 0.1754], ["N", 0.1667, 0.8333, 0.1754], ["N", 0.0, 0.0, 0.1754], ["N", 0.1667, 0.3333, 0.1754], ["N", 0.3333, 0.6667, 0.1754], ["N", 0.3333, 0.1667, 0.1754], ["N", 0.5, 0.5, 0.1754], ["N", 0.6667, 0.8333, 0.1754], ["N", 0.5, 0.0, 0.1754], ["N", 0.6667, 0.3333, 0.1754], ["N", 0.8333, 0.6667, 0.1754], ["N", 0.8333, 0.1667, 0.1754], ["Ga", 0.0, 0.5, 0.2161], ["Ga", 0.1667, 0.8333, 0.2161], ["Ga", 0.0, 0.0, 0.2161], ["Ga", 0.1667, 0.3333, 0.2161], ["Ga", 0.3333, 0.6667, 0.2161], ["Ga", 0.3333, 0.1667, 0.2161], ["Ga", 0.5, 0.5, 0.2161], ["Ga", 0.6667, 0.8333, 0.2161], ["Ga", 0.5, 0.0, 0.2161], ["Ga", 0.6667, 0.3333, 0.2161], ["Ga", 0.8333, 0.6667, 0.2161], ["Ga", 0.8333, 0.1667, 0.2161], ["N", 0.1667, 0.6667, 0.2294], ["N", 0.3333, 1.0, 0.2294], ["N", 0.1667, 0.1667, 0.2294], ["N", 0.3333, 0.5, 0.2294], ["N", 0.5, 0.8333, 0.2294], ["N", 0.5, 0.3333, 0.2294], ["N", 0.6667, 0.6667, 0.2294], ["N", 0.8333, 1.0, 0.2294], ["N", 0.6667, 0.1667, 0.2294], ["N", 0.8333, 0.5, 0.2294], ["N", 0.0, 0.8333, 0.2294], ["N", 1.0, 0.3333, 0.2294], ["H", 0.3333, 1.0, 0.2506], ["H", 0.1667, 0.1667, 0.2506], ["H", 0.3333, 0.5, 0.2506], ["H", 0.5, 0.8333, 0.2506], ["H", 0.6667, 0.6667, 0.2506], ["H", 0.6667, 0.1667, 0.2506], ["H", 0.8333, 0.5, 0.2506], ["H", 0.0, 0.8333, 0.2506], ["H", 1.0, 0.3333, 0.2506], ["O", 0.3532, 0.4245, 0.6652], ["O", 0.3233, 0.2367, 0.7084], ["O", 0.9414, 0.2812, 0.777], ["O", 0.7078, 0.3799, 0.7833], ["O", 0.4152, 0.3347, 0.9212], ["Si", 0.6543, 0.5093, 0.6312], ["O", 0.0958, 0.2247, 0.7202], ["O", 0.9281, 0.2601, 0.6857], ["O", 0.6155, 0.9682, 0.7085], ["O", 0.102, 0.6338, 0.8992], ["O", 0.7372, 0.1853, 0.8768], ["Ho", 0.2088, 0.6356, 0.9327], ["O", 0.832, 0.1424, 0.6193], ["O", 0.888, 0.3369, 0.9183], ["Si", 0.9862, 0.6345, 0.8796], ["O", 0.8529, 0.0393, 0.806], ["Si", 0.8053, 0.996, 0.6314], ["Si", 0.19, 0.7343, 0.6995], ["Si", 0.7813, 0.3271, 0.8934], ["O", 0.2866, 0.4919, 0.9302], ["Si", 0.5257, 0.1528, 0.6557], ["O", 0.1537, 0.7074, 0.6668], ["O", 0.309, 0.1306, 0.877], ["O", 0.5821, 0.0033, 0.9682], ["O", 0.6465, 0.5522, 0.9126], ["O", 0.6016, 0.6854, 0.7447], ["O", 0.469, 0.2614, 0.6655], ["O", 0.7741, 0.651, 0.618], ["Si", 0.4279, 0.2192, 0.8519], ["Si", 0.719, 0.9228, 0.6942], ["O", 0.5793, 0.8693, 0.9213], ["O", 0.1323, 0.94, 0.6543], ["Si", 0.8006, 0.5451, 0.7836], ["Si", 0.9769, 0.7582, 0.8266], ["O", 0.0742, 0.9022, 0.8114], ["O", 0.0241, 0.0194, 0.962], ["Si", 0.8875, 0.8253, 0.8756], ["O", 0.4269, 0.5484, 0.7867], ["O", 0.4956, 0.4873, 0.6202], ["Ho", 0.7367, 0.2342, 0.7611], ["O", 0.776, 0.5853, 0.9639], ["O", 0.5443, 0.1716, 0.8456], ["O", 0.6289, 0.9854, 0.8348], ["Si", 0.0095, 0.1153, 0.9387], ["Si", 0.7304, 0.8804, 0.9188], ["O", 0.7265, 0.778, 0.9444], ["O", 0.0375, 0.495, 0.9618], ["O", 0.8552, 0.7746, 0.8442], ["O", 0.5166, 0.5293, 0.9592], ["O", 0.4478, 0.0195, 0.6767], ["Si", 0.241, 0.9415, 0.7368], ["Si", 0.8097, 0.5768, 0.683], ["Si", 0.5534, 0.3904, 0.9012], ["Si", 0.6317, 0.6354, 0.7155], ["O", 0.0888, 0.2622, 0.8157], ["Si", 0.8005, 0.2967, 0.6883], ["O", 0.6374, 0.0367, 0.781], ["O", 0.0571, 0.7207, 0.8516], ["O", 0.6659, 0.5202, 0.6643], ["Ho", 0.1641, 0.1147, 0.8], ["O", 0.4109, 0.011, 0.7317], ["O", 0.6436, 0.3156, 0.9091], ["Ho", 0.2086, 0.4387, 0.7841], ["O", 0.8719, 0.0108, 0.7086], ["O", 0.5152, 0.3717, 0.8688], ["O", 0.0069, 0.2473, 0.9552], ["Si", 0.1133, 0.0659, 0.6429], ["O", 0.7286, 0.2546, 0.7179], ["O", 0.2407, 0.2774, 0.7641], ["O", 0.346, 0.0927, 0.9614], ["O", 0.6275, 0.7981, 0.7964], ["Si", 0.0815, 0.648, 0.7548], ["Si", 0.678, 0.1442, 0.8444], ["Si", 0.6769, 0.6129, 0.9435], ["O", 0.1659, 0.8131, 0.9621], ["O", 0.8604, 0.4704, 0.876], ["Si", 0.3447, 0.4775, 0.6342], ["O", 0.4896, 0.09, 0.6237], ["Si", 0.3598, 0.4114, 0.9419], ["O", 0.1789, 0.8186, 0.7595], ["O", 0.1418, 0.5773, 0.7747], ["O", 0.0275, 0.9796, 0.8772], ["Si", 0.1684, 0.0653, 0.895], ["O", 0.3625, 0.6266, 0.6241], ["O", 0.9148, 0.7184, 0.8945], ["O", 0.2829, 0.3151, 0.9691], ["O", 0.1782, 0.96, 0.9173], ["O", 0.8526, 0.0358, 0.926], ["O", 0.0736, 0.1381, 0.668], ["O", 0.1303, 0.1659, 0.9152], ["O", 0.2422, 0.1447, 0.6219], ["Si", 0.5841, 0.6567, 0.7785], ["O", 0.8215, 0.243, 0.8266], ["Si", 0.4909, 0.884, 0.9462], ["O", 0.6905, 0.2219, 0.6628], ["Si", 0.2636, 0.9528, 0.9431], ["O", 0.6504, 0.7561, 0.6935], ["O", 0.756, 0.8323, 0.8894], ["Si", 0.4224, 0.3532, 0.6854], ["O", 0.3539, 0.7841, 0.7037], ["O", 0.7029, 0.6153, 0.7841], ["O", 0.8614, 0.4646, 0.6837], ["O", 0.685, 0.856, 0.6179], ["O", 0.3425, 0.2124, 0.8251], ["Si", 0.9269, 0.3376, 0.9497], ["Si", 0.0716, 0.7742, 0.6507], ["O", 0.3702, 0.9008, 0.9301], ["Si", 0.2179, 0.2046, 0.7341], ["O", 0.0759, 0.7399, 0.618], ["Si", 0.9263, 0.2101, 0.8069], ["O", 0.7977, 0.2787, 0.9719], ["O", 0.1915, 0.052, 0.7464], ["O", 0.7642, 0.9847, 0.6632], ["O", 0.9168, 0.5972, 0.7584], ["O", 0.5088, 0.4803, 0.7073], ["O", 0.9635, 0.001, 0.623], ["O", 0.0984, 0.6143, 0.7218], ["O", 0.9002, 0.6119, 0.8108], ["O", 0.3968, 0.7349, 0.9634], ["Si", 0.9891, 0.1591, 0.6943], ["O", 0.6624, 0.3771, 0.6199], ["Si", 0.6787, 0.9576, 0.8033], ["Si", 0.4628, 0.952, 0.7052], ["O", 0.201, 0.3604, 0.6202], ["O", 0.1701, 0.8685, 0.7074], ["O", 0.773, 0.6231, 0.7123], ["O", 0.9227, 0.7102, 0.6659]]}, "definitions": "The barrier for holes is the channel's valence edge less the insulator's, and that for electrons is the insulator's conduction edge less the channel's. By our own rule, the glass's valence edge passes over one filled level for every 20 anions, which in oxides usually puts it 0.2 to 0.7 eV under the highest, and with nitrogen can put it further. Its conduction edge passes over up to as many empty levels that are spread over fewer than ten atoms.", "run_times": ["r²SCAN and HSE06 on the channel's crystal in our DFT code (4 atoms): 11 s on 16 vCPUs (Intel Xeon).", "melt, quench and vibrations of the glass with PET-MAD, 6 runs (115 atoms): 1,109 to 2,383 s each on 4 vCPUs (AMD EPYC, Intel Xeon).", "r²SCAN relaxation of the glass in our DFT code, 6 runs (115 atoms): 134 to 605 s each on 16 vCPUs (AMD EPYC, Intel Xeon).", "levels of the glass in our DFT code, once with HSE06 and twice with dielectric-dependent PBE0, 6 runs (115 atoms): 195 to 886 s each on 16 vCPUs (AMD EPYC, Intel Xeon).", "melt and quench of the insulator on the channel with PET-MAD, 10 runs (295 atoms): 1,285 to 1,988 s each on 16 vCPUs (AMD EPYC, Intel Xeon).", "r²SCAN relaxation of the stack in our DFT code, 10 runs (385 atoms): 460 to 963 s each on 16 vCPUs (AMD EPYC, Intel Xeon)."]}